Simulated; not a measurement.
{"formula": "FeGe(BO3)2", "space_group": "P-1", "property": "effective masses", "method": {"name": "r²SCAN+U without spin–orbit coupling or phonons, as the bare bands' conductivity masses, averaged over each edge's carriers at 300 K", "program": "The DFT code and BoltzTraP2 26.3.1"}, "notes": ["A carrier's mass is the harmonic mean over directions.", "The distance to the next band is the least at one k-point, among the states within 0.1 eV of the edge.", "The moments are held in their order, which a real crystal may have lost at 300 K. Another order, even of nearly the same energy, can halve or double a heavy mass.", "Values are capped at 50 mₑ. A heavier mass is only rough, and the interpolation's noise can make it far too light.", "These masses can depend strongly on the U, and with the same U two codes differed by a quarter in one of our tests. Real carriers in such a crystal may hop as small polarons, which are left out.", "The remaining notes are on the crystal's structure and ground state.", "The crystal's structure is within 0.1 Å of space group R-3.", "In our tests on oxides, the gap in r²SCAN with a U missed measured ones by 0.5 eV on average, and was about as often too wide as too narrow.", "r²SCAN+U can choose the wrong magnetic order, or give one to a crystal that really has none.", "With a U, an order of the d orbitals can distort a crystal far more than it really does."], "caution": "Some of these results are doubtful; see the notes after them.", "structure": {"cell": {"a": 4.593, "b": 4.599, "c": 5.547, "alpha": 90.24, "beta": 114.19, "gamma": 119.76}, "sites": [["Fe", "1a", 0, 0, 0], ["Ge", "1g", 0, 0.5, 0.5], ["B", "2i", 0.48, 0.2399, 0.7214], ["O", "2i", 0.1995, 0.9318, 0.7286], ["O", "2i", 0.2049, 0.7321, 0.273], ["O", "2i", 0.4559, 0.526, 0.727]], "relaxed_in": "r²SCAN+U (U = 2.5 eV on Fe)", "starting_structure": "a calculated one from the Alexandria database"}, "values": {"electron_mass_mₑ": 5.9, "electron_masses_by_direction_mₑ": {"at 19° from a": 3.6, "at 19° from the normal to the ac plane": 8.0, "at 21° from the normal to the ab plane": 9.1}, "electron_density_of_states_mass_mₑ": 7.7, "effective_density_of_conduction_states_at_300_K_per_cm3": 5.3e+20, "distance_to_the_next_conduction_band_of_its_spin_eV": 0.15, "hole_mass_mₑ": 30, "hole_masses_by_direction_mₑ": {"at 3° from a": 14, "at 3° from [111]": 36, "at 13° from [01−1]": "over 50"}, "hole_density_of_states_mass_mₑ": 17, "effective_density_of_valence_states_at_300_K_per_cm3": 1.8e+21, "distance_to_the_next_valence_band_of_its_spin_eV": 1.2}, "ground_state": {"method": "r²SCAN+U", "program": "dft", "energy_above_hull_meV_per_atom": 0, "magnetic_order": "antiferromagnetic"}, "notes_on_the_results": {"notes": ["Holes: 14.1 mₑ at 3° from a, 36.0 at 3° from [111] and 420 at 13° from [01−1], with a harmonic mean of 29.7. Their density-of-states mass, with all bands and valleys, is 17.0 mₑ. At the edge's own wavevector, the next band of its spin lies 1.42 eV lower. Among the states within 0.1 eV of the edge, that vertical distance falls to about 1.20 eV.", "The magnetic cell is twice as large as the crystal's primitive cell. That folds the bands, so the next band can be the same one, brought from another wavevector.", "The remaining notes are on the crystal's structure and ground state.", "The crystal's relaxation began in space group R-3 with 10 atoms in the primitive cell, and didn't keep that symmetry."], "on_the_method": {"known_error": "We have no test on magnets or on bands as narrow as its electrons' and holes', whose masses depend strongly on the functional and the U, and whose real carriers often hop as small polarons."}}, "run_times": {"this_property": ["r²SCAN+U single point with band energies, 5 runs (20 atoms, 224 k-points, spin-polarised): from 29 s (bands at 151 k-points) to 48 s (bands at 320 k-points) on 16 vCPUs (AMD EPYC), summing to 3.2 min.", "BoltzTraP2, band interpolation and Boltzmann transport (20 atoms, 8 bands, 668 irreducible k-points): 12 s on 4 vCPUs (Intel Xeon).", "Together these used 51 vCPU-minutes."]}}